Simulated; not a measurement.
{"formula": "AgF3", "space_group": "Pnma", "property": "a calculation that gave no result", "of": {"calculation": "a fit to the energies of spin orders", "settings": {"transition": "Néel"}}, "method": {"name": "a fit to the energies of spin orders, for the crystal as relaxed in r²SCAN", "program": "The DFT code for the ground state"}, "notes": ["The remaining notes are on the crystal's structure and ground state.", "r²SCAN can choose the wrong magnetic order, or give one to a crystal that really has none."], "caution": "The crystal's structure or ground state is in some doubt; see the notes after the results.", "structure": {"cell": {"a": 5.692, "b": 7.921, "c": 5.509}, "sites": [["Ag", "4a", 0, 0, 0], ["F", "4c", 0.0149, 0.25, 0.0894], ["F", "8d", 0.2076, 0.0446, 0.7047]], "relaxed_in": "r²SCAN", "starting_structure": "a calculated one from the Alexandria database"}, "ground_state": {"method": "r²SCAN", "program": "dft", "energy_above_hull_meV_per_atom": 0, "magnetic_order": "antiferromagnetic"}, "notes_on_the_results": {"notes": ["The calculation in r²SCAN gave no ordering temperature. The couplings were to be fitted to the energies of collinear orders. 15 runs were made, in cells of up to 32 atoms, of which 14 are left out, for moments that changed their sizes or directions. The k-meshes have 72 points. That leaves too few to fix the couplings, so there are no values. Spins that turn over or change size with their order don't follow a Heisenberg model.", "The remaining notes are on the crystal's structure and ground state.", "Without a U, the gap in r²SCAN of a compound with moments on an open d shell can be several times too narrow."]}, "run_times": {"this_calculation": ["r²SCAN single point, 27 runs (spin-polarised): from 10 s (16 atoms, 72 k-points) to 23 s (32 atoms, 54 k-points) on 16 vCPUs (AMD EPYC), summing to 7.3 min.", "r²SCAN single point, 2 runs (16 atoms, 72 k-points, spin-polarised): 20 to 24 s each on 4 vCPUs (AMD EPYC).", "Together these used 2.0 vCPU-hours."]}}